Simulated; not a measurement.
{"formula": "Mg2VN3", "space_group": "C2/c", "property": "relaxed structure and formation energy", "method": {"name": "r²SCAN", "program": "dft", "known_error": "On compounds other than oxides and halides in our tests, it missed measured formation enthalpies by 0.06 eV per atom and volumes by 1.6% on average. Its competing phases and elements may have used one too. Put on one zero, their energies agreed within 0.13 meV per atom in nine of ten, but about one magnetic run in fifty ended in another state."}, "notes": ["A learned potential took the relaxation's first steps, and DFT finished it. No distortion of lower symmetry was looked for, except any that an order of spins or orbitals brings, so the crystal may be unstable against one.", "The hull is built from a list of measured and predicted phases of these elements, in the same method. Most of those were relaxed by a learned potential and then loosely by DFT, which in a few left the potential's cell as it was.", "In our tests the cohesive energies of 22 transition metals missed by 0.4 eV per atom on average, and a compound carries its elements' errors in proportion.", "A label such as N1 counts that element's sites, in the structure's order.", "The formation energy is relative to hcp Mg, bcc V and N₂ molecules."], "structure": {"cell": {"a": 9.304, "b": 5.967, "c": 5.461, "beta": 118.22}, "sites": [["Mg", "8f", 0.1669, 0.0834, 0.0819], ["V", "4e", 0, 0.4157, 0.25], ["N", "4e", 0, 0.117, 0.25], ["N", "8f", 0.1505, 0.4347, 0.0602]], "relaxed_in": "r²SCAN", "before_relaxation": {"source": "a guess, made by putting other elements into another crystal's structure, and relaxing or resizing it with learned potentials", "space_group": "C2/c", "cell": {"a": 9.363, "b": 5.941, "c": 5.466, "beta": 118.48}, "sites": [["Mg", "8f", 0.167, 0.0833, 0.082], ["V", "4e", 0, 0.4161, 0.25], ["N", "4e", 0, 0.1155, 0.25], ["N", "8f", 0.1513, 0.4342, 0.0615]]}}, "values": {"formation_energy_eV_per_atom": -1.14, "energy_above_hull_meV_per_atom": 21, "cohesive_energy_eV_per_atom": 4.88, "band_gap_eV": 0.72, "gap_is_direct": false, "least_direct_gap_eV": 1.06, "density_g_per_cm3": 3.52, "volume_Å3_per_atom": 11.13, "magnetic_order": "none", "dimensions_of_bonding": 3, "is_polar": false, "nearest_neighbours_Å": {"V–N": 1.78, "Mg–N": 2.09}, "neighbours": {"Mg": "5 N at 2.09 to 2.18 Å [MgN₅ trigonal bipyramid]", "V": "5 N (1 at 1.78, 2 at 1.84 and 2 at 2.10 Å), 2 V at 2.91 Å and 4 Mg (2 at 2.92 and 2 at 2.96 Å) [VN₅ trigonal bipyramid]", "N1": "1 V at 1.78 Å and 4 Mg (2 at 2.11 and 2 at 2.15 Å)", "N2": "2 V at 1.84 and 2.10 Å and 3 Mg (1 at 2.09, 1 at 2.10 and 1 at 2.18 Å)"}, "shortest_distances_of_other_pairs_Å": {"Mg–Mg": 2.91}, "lowest_mixture_of_other_formulas": [{"formula": "MgVN2", "space_group": "R-3m", "share_of_atoms": 0.667, "formation_energy_eV_per_atom": -1.175, "structure_is_by_analogy": true}, {"formula": "Mg3N2", "space_group": "Ia-3", "share_of_atoms": 0.278, "formation_energy_eV_per_atom": -0.922, "structure_is_from": "the Materials Project"}, {"formula": "N2", "space_group": "Pa-3", "share_of_atoms": 0.056, "formation_energy_eV_per_atom": -0.016, "structure_is_from": "the Materials Project"}], "energy_above_that_mixture_meV_per_atom": -99}, "notes_on_the_results": {"notes": ["Through its 5 N, Mg shares edges with 4 Mg and 2 V, and corners with 4 Mg (Mg–N–Mg 111 to 169°) and 4 V. Through its 5 N, V shares edges with 4 Mg and 2 V, and corners with 8 Mg.", "The crystal lies 21 meV per atom above another structure of this formula, one from the Materials Project in space group Cmc2_1. That structure has a formation energy of −1.161 eV per atom and 12.0 Å³ per atom, and is listed with 12 atoms in its primitive cell. On its own mesh of k-points, that structure's gap is 2.2 eV in r²SCAN.", "The relaxed crystal is itself among the listed phases, one built by analogy with a form of Mg₂NbN₃.", "No lower state came from starting with parallel or opposed spins.", "The band gap is indirect, from Γ to a point near k = (0.58, 0, −0.25). The least direct gap lies at Γ. Here k is in the reciprocal axes of the conventional cell.", "At its size, the gap in r²SCAN is typically 20 to 40% too narrow, by our tests, and can be under half the real one."]}, "run_times": {"relaxation_and_ground_state": ["The learned potential PET-OMat, first guess at the structure, which DFT may not use (12 atoms): 12 s on 4 vCPUs (AMD EPYC).", "r²SCAN single point, 5 runs (12 atoms): from 8 s (96 k-points, light settings) to 15 s (96 k-points, spin-polarised, light settings) on 4 vCPUs, summing to 59 s.", "r²SCAN single point (12 atoms, 384 k-points): 9 s on 16 vCPUs (AMD EPYC).", "r²SCAN relaxation (12 atoms, 144 k-points, 6 steps): 7 s on 16 vCPUs (AMD EPYC).", "r²SCAN single point with band energies (12 atoms, 180 k-points, bands at 259 k-points): 13 s on 16 vCPUs (AMD EPYC).", "r²SCAN single point with band energies, 2 runs (12 atoms, 180 k-points): 13 s (bands at 30 k-points) and 15 s (bands at 15 k-points) on 4 vCPUs (AMD EPYC).", "Together these used 14 vCPU-minutes."]}}